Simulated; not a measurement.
{"formula": "Ta3Fe", "space_group": "P4/mmm", "property": "plasma frequency and Fermi velocity", "method": {"name": "r²SCAN", "program": "The DFT code and BoltzTraP2 26.3.1", "known_error": "In our tests on 28 metals, its plasma frequencies missed the measured ones by 13% in the median and were mostly too high, most of all in the magnets Fe and FeSn, at 1.7 and 2.6 times the measured."}, "notes": ["BoltzTraP2 interpolated the bands from 180 irreducible k-points. The sums over the Fermi surface are at 300 K, without spin–orbit coupling. The plasma frequency is Drude's, unscreened. All electrons are taken to have one mean free path λ, which isn't calculated. Correlations that make electrons heavier are left out.", "These are the figures of the magnetic order that is given, and can change much with that order.", "The remaining notes are on the crystal's structure and ground state.", "r²SCAN puts the magnetic metals Cr, Fe and Co too low in energy beside many of their compounds, so one that has been made can seem unstable, most of all where that element is among its competing phases.", "r²SCAN can give a metal moments that are too large, or that the real one lacks, and can choose the wrong order."], "caution": "The crystal's structure or ground state is in some doubt; see the notes after the results.", "values": {"plasma_frequency_eV": 5.08, "rms_fermi_velocity_1e5_m_per_s": 5.38, "resistivity_times_mean_free_path_1e-16_ohm_m2": 10.8, "lowest_plasma_frequency_eV": 3.22, "highest_plasma_frequency_eV": 5.79, "resistivity_times_mean_free_path_along_best_axis_1e-16_ohm_m2": 8.25, "resistivity_times_mean_free_path_along_worst_axis_1e-16_ohm_m2": 28.9}, "structure": {"cell": {"a": 3.167, "c": 6.493}, "sites": [["Ta", "1a", 0, 0, 0], ["Ta", "2h", 0.5, 0.5, 0.268], ["Fe", "1b", 0, 0, 0.5]], "relaxed_in": "r²SCAN", "starting_structure": "a calculated one from the Alexandria database"}, "ground_state": {"method": "r²SCAN", "program": "dft", "energy_above_hull_meV_per_atom": 44, "magnetic_order": "antiferromagnetic"}, "notes_on_the_results": {"notes": ["The plasma frequency is 5.79 eV in the ab plane and 3.22 along c, with a root mean square of 5.08. On their own k-mesh, these sums have 0.56 states per eV and atom at the Fermi level.", "The resistivity times λ is 8.25 × 10⁻¹⁶ Ω m² in the ab plane and 28.9 along c, with a harmonic mean of 10.8.", "The remaining notes are on the crystal's structure and ground state.", "Learned potentials relaxed some other structures of this formula and put them higher, and DFT didn't calculate them, so one may still be lower."]}, "run_times": {"this_property": ["r²SCAN single point with band energies, 3 runs (8 atoms, 1,734 k-points, spin-polarised): from 22 s (bands at 180 k-points) to 30 s (bands at 320 k-points) on 16 vCPUs (AMD EPYC), summing to 75 s.", "BoltzTraP2, band interpolation and Boltzmann transport, 2 runs (8 atoms, 20 bands): 8 s (77 irreducible k-points) and 9 s (180 irreducible k-points) on 4 vCPUs (AMD EPYC).", "Together these used 21 vCPU-minutes."]}}